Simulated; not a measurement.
{"formula": "CaAcPuO6", "space_group": "P-31c", "property": "magnetic ground state among collinear orders", "method": {"name": "r²SCAN+U (U = 1 eV on Pu)", "program": "dft", "known_error": "Our tests don't give its error for the magnetic order of a compound of Np or Pu, and it can choose the wrong order, or give one to a crystal that really has none."}, "notes": ["The moments are spins alone, and a site's is that within a sphere whose radius is about 0.4 of its atom's shortest bond.", "The values with spin–orbit coupling rest on a further run, with no atom moved and the spins started along c. All the others leave it out. A small change in an actinide's spin doesn't show that the coupling matters little.", "The moments on plutonium are the spins alone, without the orbital moment, which opposes the spin and is usually as large or larger. The real moments on plutonium, and their order, may be quite different, or they may vanish.", "With spin–orbit coupling a gap in r²SCAN+U is usually too narrow, so it needn't be nearer the real one than the gap without."], "caution": "Some of these results are doubtful; see the notes after them.", "structure": {"cell": {"a": 5.777, "c": 10.197}, "sites": [["Ca", "2c", "1/3", "2/3", 0.25], ["Ac", "2b", 0, 0, 0], ["Pu", "2d", "2/3", "1/3", 0.25], ["O", "12i", 0.0418, 0.3812, 0.6412]], "relaxed_in": "r²SCAN+U (U = 1 eV on Pu)", "starting_structure": "a calculated one from the Alexandria database"}, "values": {"magnetic_order": "antiferromagnetic", "kind_of_order_is_decided_in_this_method": true, "net_moment_μB_per_formula_unit": 0.0, "site_moments_μB": {"Pu": [1.25, -1.25], "O": [0.08, -0.08]}, "with_spin_orbit": {"sizes_of_spin_moments_μB": {"Pu": 1.14}}, "without_it_on_the_same_k_points": {"sizes_of_spin_moments_μB": {"Pu": 1.25}}, "list_of_orders": [{"order": "the ground state's order (spins opposed in none of the Pu–Pu pairs at 5.78 Å and all at 6.09 Å)", "energy_meV_per_magnetic_atom": -0.5}, {"order": "spins opposed in 2/3 of the Pu–Pu pairs at 5.78 Å and 1/3 at 6.09 Å", "energy_meV_per_magnetic_atom": -0.4}, {"order": "spins opposed in none of the Pu–Pu pairs at 5.78 Å and half at 6.09 Å", "energy_meV_per_magnetic_atom": -0.3}, {"order": "spins opposed in 2/3 of the Pu–Pu pairs at 5.78 Å and half at 6.09 Å", "energy_meV_per_magnetic_atom": 0.0}, {"order": "parallel spins", "energy_meV_per_magnetic_atom": 0}]}, "ground_state": {"method": "r²SCAN+U", "program": "dft", "energy_above_hull_meV_per_atom": 34}, "notes_on_the_results": {"notes": ["By their coarse meshes of k-points, the list's energies can be several meV off.", "The lowest orders that were compared lie within 1 meV per magnetic atom of each other, so in this method the crystal would order only below about 10 K, if at all, unless other pairs of spins couple more strongly.", "Spins are parallel out to 5.78 Å, and opposed in all of the Pu–Pu pairs at 6.09 Å and in all at 8.40 Å. The spins form alternating (001) layers, 5.1 Å apart.", "This is the lowest state found from seven collinear starts. The list's distances and energies, per Pu, are from rougher runs with fewer k-points, on the structure relaxed from parallel spins. With the full k-points, and relaxed only where that promised a gain, this state lies 0.5 meV per Pu below parallel spins. Relaxing this order promised next to no gain, so its structure is the one to which the parallel start relaxed. The list leaves out further states, from +0.4 up.", "The electrons with a U may settle in several states, and this is the lowest that a search found in this cell."]}}